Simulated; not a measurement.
{"property": "core-level binding energies and their shifts (XPS)", "surface": "TiN(111), with a full layer of NH in the places of the next N", "species": "What this step leaves on the surface.", "step": "First ligand exchange, on TiN(111), with a full layer of NH in the places of the next N: BCl₃ binds at N–H and loses Cl as HCl", "equation": "N–H* + BCl₃ → N–BCl₂* + HCl", "notation": "A star marks what is bound to the surface.", "molecules": ["BCl₃, boron trichloride", "HCl, hydrogen chloride"], "structure_from": "r²SCAN+rVV10 in our DFT code relaxed it, after a search with a learned potential. In that functional the step's energy is -0.81 eV, where a negative one is downhill. That doesn't show that the step occurs, and the product may have lower forms.", "series": ["Core levels after a step on several surfaces: BCl₃ binds at X–H and loses Cl as HCl, changing the surface", "Core levels after a step on TiN(111), with a full layer of NH in the places of the next N: MCl₃ binds at N–H and loses Cl as HCl, changing the central atom M"], "slab": "The slab was cut from the bulk crystal, with 7 atomic layers, of which 4 are Ti. The lowest 3 are held at the bulk's places. A held layer of O covers its back. Here its cell has 48 Ti, 48 N, 12 O, 11 H, B and 2 Cl in all, on 0.93 nm², which makes 1.08 of the added species per nm². The full, ordered layer is an idealised ending.", "definition": "A binding energy is the energy that takes one electron out of that atom's core shell, with the other electrons relaxed and the nuclei held, as in the main line of an X-ray photoelectron spectrum (XPS). It counts from the Fermi level. For a shift from a gas, the clean face's work function is added. A shift is this line less the other, so that a positive one is a higher binding energy. Its initial-state part is the change in the depth of the shell's Kohn–Sham level without a hole, and its final-state part is the rest, which is negative where the hole is better screened. Satellites, multiplets and vibrations are left out.", "method": "Plane-wave PAW DFT in VASP 6.6.1, in r²SCAN, RPBE and PBEsol, all on that one structure, with a cutoff of 450 eV, real-space projectors, Gaussian smearing of 0.15 eV, a shifted 3×3 mesh, and the Coulomb kernel cut off across the vacuum. The PAW files are Ti_sv, N_GW, O, H, B and Cl_GW. Each energy is the difference of two self-consistent total energies, with and without the hole (ΔSCF). The hole is spherical and has no spin, and the rest of the core is frozen. The runs have no spin. The electron goes to the Fermi level. Our own classical correction, for a charge and its mirror image with the calculated dipole, takes out the repulsion of the hole's periodic images. Charges are Bader's, from critic2, and count the hole's own. They're only a rough guide to a shift, since a hole makes its atom's basin swell, and the border between two atoms of one element moves easily. So a species' gain of Bader electrons overstates what the hole draws from the slab, most of all where its atom is bonded to the surface. A bond here is a distance within about 0.4 Å of the sum of two covalent radii.", "scale": "The calculation gives only differences, so each functional is made to match one measured line of each element, which no shift depends on: B 1s at 199.98 eV in BCl3 gas (as given by Beach, 1985); Cl 2p3/2 at 207.39 eV in HCl gas (as given by Beach, 1985); N 1s at 405.52 eV in NH3 gas (as given by Jana and Herbert, 2023); Ti 2p3/2 at 453.8 eV from the Fermi level in titanium (as given by the X-Ray Data Booklet).", "known_errors": "Our lab check was on faces of metals, clean and with atoms or small molecules. r²SCAN missed 19 measured shifts of the substrate's own top atoms by 0.07 eV on average, or 20% of their mean size (RPBE by 0.06 eV and PBEsol by 0.06 eV), and by 0.1 at most, and had the right sign in 15 of the 15 of 0.2 eV or more. It missed 34 binding energies by 0.20 eV on average, or 0.05% (RPBE by 0.26 eV and PBEsol by 0.27 eV), and by 0.7 at most. In a change of those from one species or surface to another it missed by 0.29 eV, or 23% of the changes' mean size. That met our own marks. It had no case like this one, with such a species on this sort of substrate, so these values' errors may be larger. The scale of Ti is set in a metallic crystal, and carries over to other materials less well. On such scales r²SCAN's binding energies of gases were off from measurements by -0.1 to +0.1 eV for Sn, -1.2 to -0.3 eV for Ti, -1.1 to -0.3 eV for Cr, +0.3 to +0.4 eV for Fe and +0.2 to +0.9 eV for Co (at most 0.3%), and no other element was tested. A distance between such a line and another element's has that error too, and shifts between like compounds should be surer. On the molecules by which we chose the PAW files, r²SCAN's shifts differed on average from those of all-electron PySCF, whose whole core relaxes, by 0.10 eV for B (3%; 5 molecules; 0.12 eV in the final-state part alone), 0.09 eV for Cl (3%; 7 molecules; 0.03 eV in the final-state part alone), 0.04 eV for N (1%; 8 molecules; 0.02 eV in the final-state part alone) and 0.09 eV for Ti (3%; 3 molecules; 0.10 eV in the final-state part alone). In tests on Al, Cu or Ru, a line moved by 0.02 eV on average and 0.07 at most with the holes twice as far apart, at the same coverage (6 holes, in PBEsol); by 0.01 eV on average and 0.02 at most with a finer k-mesh (6 holes, in PBEsol); by 0.04 eV on average and 0.14 at most with a cutoff of 600 eV and exact projectors (6 holes, in r²SCAN). At the top of a tall species the holes' distance moved one by 0.11 eV. No thicker slab of a metal was tested. No shift of a surface species from a free molecule was checked against measurements, and such a one also has the error of the face's vacuum level. The lines are for this coverage, and include the field of the species in the other cells. In three PBEsol tests outside metals, a quarter of the coverage moved a line by 0.14 to 0.37 eV, or 14 to 27% of the species' change to the vacuum level. A line also depends on its structure: bonds 0.02 Å shorter moved one molecule's Hf 4f by 0.22 eV.", "substrate": {"about": "Its own lines are of a hole in a supercell of 128 atoms of the bulk crystal, at the slab's calculated lattice. The scales' crystals have lattices of their own, so even a pure metal's line can differ a little from the one that sets its scale.", "binding_energy_eV": {"Ti 2p3/2": {"r²SCAN": 454.73, "RPBE": 454.75, "PBEsol": 454.76}, "N 1s": {"r²SCAN": 397.22, "RPBE": 397.22, "PBEsol": 397.43}}, "clean_face's_work_function_eV": {"r²SCAN": 2.43, "RPBE": 2.39, "PBEsol": 2.54}, "work_function_with_the_species_in_r²SCAN_eV": 3.61}, "lines": [{"line": "B 1s", "atom": "B1", "which_is": "B in BCl2, bonded to 2 Cl, and to N of the surface", "atoms_like_it_with_itself": 1, "bond_lengths_ang": {"Cl": [1.82, 1.82], "surface N": [1.37]}, "height_over_the_clean_face's_outermost_heavy_atom_ang": 1.5, "binding_energy_eV": {"r²SCAN": 191.47, "RPBE": 191.54, "PBEsol": 191.5}, "shifts": [{"from": "free BCl3's B bonded to 3 Cl", "eV": {"r²SCAN": -6.08, "RPBE": -6.06, "PBEsol": -5.94}, "initial-state_part_in_r²SCAN_eV": -3.01, "final-state_part_in_r²SCAN_eV": -3.07}], "in_r²SCAN": {"bader_charge_without_and_with_the_hole_e": [2.08, 0.82], "species'_gain_of_bader_electrons_with_the_hole": 1.35, "correction_for_the_hole's_images_already_included_eV": 0.0}}, {"line": "Cl 2p3/2", "atom": "Cl2", "which_is": "Cl in BCl2, bonded to B", "atoms_like_it_with_itself": 2, "bond_lengths_ang": {"B": [1.82]}, "hydrogen_bonds": ["accepted from N, 2.45 Å from the H", "accepted from N, 2.45 Å from the H"], "height_over_the_clean_face's_outermost_heavy_atom_ang": 2.6, "doubt": "With a hole in every cell the work function is under 2 eV, so the species probably draws too many electrons. In one such test, putting the holes twice as far apart cut those by 30%, and the line by 0.11 eV.", "binding_energy_eV": {"r²SCAN": 200.28, "RPBE": 200.16, "PBEsol": 200.17}, "shifts": [{"from": "free BCl3's Cl bonded to B", "eV": {"r²SCAN": -4.16, "RPBE": -4.23, "PBEsol": -4.15}, "initial-state_part_in_r²SCAN_eV": -2.04, "final-state_part_in_r²SCAN_eV": -2.12}], "in_r²SCAN": {"bader_charge_without_and_with_the_hole_e": [-0.72, -0.05], "species'_gain_of_bader_electrons_with_the_hole": 0.45, "correction_for_the_hole's_images_already_included_eV": -0.12}}, {"line": "N 1s", "atom": "N3", "which_is": "surface N bonded to 3 Ti, and to B of the species", "atoms_like_it_with_itself": 1, "bond_lengths_ang": {"Ti": [2.11, 2.12, 2.12], "species B": [1.37]}, "height_over_the_clean_face's_outermost_heavy_atom_ang": 0.1, "binding_energy_eV": {"r²SCAN": 396.78, "RPBE": 396.73, "PBEsol": 396.93}, "shifts": [{"from": "the substrate's own line", "eV": {"r²SCAN": -0.44, "RPBE": -0.49, "PBEsol": -0.51}, "initial-state_part_in_r²SCAN_eV": -1.04, "final-state_part_in_r²SCAN_eV": 0.6}], "in_r²SCAN": {"bader_charge_without_and_with_the_hole_e": [-1.91, -1.56], "correction_for_the_hole's_images_already_included_eV": -0.02}}], "agreement_of_the_functionals": {"shifts_whose_sign_they_agree_on": 3, "shifts_whose_sign_they_disagree_on": 0, "their_mean_span": "0.10 eV, or 3% of the shifts' mean size"}, "clean_face's_top_atoms'_binding_energies_in_r²SCAN_eV": ["N bonded to H and 3 Ti, 0.0 Å deep: 396.56", "N bonded to 6 Ti, 2.3 Å deep: 397.12"], "structure": {"about": "In Å, with z along the outward normal. The atoms with lines are numbered, and the rest of the species and the slab's nearest atoms follow.", "cell_ang": [[10.347, 0.0, 0.0], [-5.174, 8.961, 0.0], [0.0, 0.0, 22.0]], "atoms": ["B1 0.00 0.00 0.00", "Cl2 0.72 -1.26 1.10", "N3 0.01 -0.02 -1.37", "Cl -0.74 1.28 1.06", "Ti 0.87 -1.51 -2.59", "Ti -1.73 -0.01 -2.57", "Ti 0.87 1.50 -2.57", "H -2.55 1.51 -0.52", "H -0.03 2.96 -0.52", "H 0.04 -2.97 -0.52", "H 2.55 -1.52 -0.52", "N 1.73 -0.01 -3.81", "N -0.85 -1.50 -3.81", "N -0.85 1.48 -3.81", "N -2.58 -1.51 -1.51", "N 0.00 -3.01 -1.53", "N 2.60 -1.51 -1.53", "N 2.60 1.48 -1.51", "N -2.59 1.49 -1.53", "N 0.01 2.99 -1.53", "H 2.61 1.49 -0.49", "H -2.59 -1.52 -0.49"]}, "run_times": ["the ground state of a slab in VASP, in PBEsol and then RPBE and then r²SCAN (122 atoms): 5,744 s on 16 vCPUs (Intel Xeon).", "a core hole of a slab in VASP, in PBEsol and then RPBE and then r²SCAN, 3 runs (122 atoms): 1,973 to 2,974 s each on 16 vCPUs (AMD EPYC, Intel Xeon)."]}